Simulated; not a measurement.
{"reaction": "Si(NH2)2(NMe2)2 → Si(NH2)2(NMe2) + NMe2", "what": "Loss of NMe2 from diaminobis(dimethylamino)silane as a radical, in the gas", "ligands": {"NH2": "amido", "NMe2": "dimethylamido"}, "about": "Each species is calculated as one uncharged molecule in vacuum, in its lowest form found, whatever its form in a real solid, liquid or vapour. Molecules are chosen to fill series, and some have never been made.", "series": ["Loss of NMe2 from M(NH2)2(NMe2)2 as a radical, in the gas", "Loss of X from Si(NH2)2X2 as a radical, in the gas", "Loss of NMe2 from Si(NMe2)2Z2 as a radical, in the gas", "Loss of NMe2 from Si(NMe2)ₙ(NH2)₄₋ₙ as a radical, in the gas"], "method": {"program": "The DFT code, in Gaussian basis sets, with all electrons and scalar relativity (X2C).", "structures": "Shapes, conformers and spins were searched with the learned potential OrbMol-v2. The lowest few of each spin were then relaxed in PBE0-D3(BJ), which also gave the harmonic vibrations. That used x2c-TZVPPall on C and H, and the energies' basis on other atoms.", "energies": "Single points on those structures, each with a search for lower electronic states, in x2c-TZVPPall (quadruple zeta from K on) with added diffuse functions, and with no counterpoise correction. Open shells are unrestricted, and so is a singlet where that lowers it. Each species has the spin that is lowest in ωB97M-V, which is the main method. ωB97M(2) is a double hybrid.", "CCSD(T)": "On restricted Hartree–Fock orbitals, in x2c-TZVPPall, plus MP2's change on going to x2c-QZVPPall with added diffuse functions. Hf to Hg instead have cc-pwCVTZ-PP and cc-pwCVQZ-PP, with core potentials. The valence is correlated, with any shells just under it, and the rest is frozen. It isn't extrapolated to a complete basis.", "thermal_terms": "An ideal gas at 1 bar, of rigid rotors with PBE0-D3(BJ)'s unscaled harmonic vibrations. The entropy of modes under about 100 cm⁻¹ is damped by Grimme's formula. Only one conformer counts, so entropies and free energies of floppy molecules are rough. All the methods share these terms, and the spin–orbit shift.", "charges_and_bond_orders": "Intrinsic charges and spin populations come from the DFT code's own form of intrinsic atomic orbitals, and bond orders are Wiberg–Mayer indices in similar orbitals.", "spin_orbit_coupling": "Only degenerate radicals' first-order lowering is counted, from their PBE0 orbitals, or for a free atom from the DFT code's built-in PBE atom."}, "check_against_measurements": "This reaction counts as unchecked, as the check had too few cases like it. On 36 measured main-group bond enthalpies (nearly all to H, halogens or alkyls, and none of them to Ga or In), ωB97M-V is off by a mean of 10 kJ/mol (3.1%), and passes the marks that were set beforehand.", "check_of_the_search": "Of 139 random reactions that were searched again, with 2.5 times the effort and other random starts, 0 of 263 species and 2 of 32 saddles came out over 4 kJ/mol lower. The largest fall in a barrier was 41 kJ/mol (13%). The reaction enthalpies moved by a mean of 0.1 kJ/mol (0.04%). That leaves out 1 whose repeat hadn't ended.", "products_less_reactants": {"enthalpy_at_298_K_kJ_per_mol": {"ωB97M-V": 420.2, "PBE0-D3(BJ)": 390.1, "r²SCAN-D4": 374.9, "ωB97M(2)": 421.6, "CCSD(T)": 418.9}, "agreement": "The 5 values agree on its sign. They span 47 kJ/mol, or 11% of ωB97M-V's.", "its_parts_kJ_per_mol": {"ωB97M-V electronic energy": 435.7, "spin–orbit shift": 0.0, "PBE0-D3(BJ) zero-point energy": -19.8, "heating to 298 K": 4.3}, "PBE0-D3(BJ)_entropy_at_298_K_J_per_mol_K": 216, "ωB97M-V_Gibbs_energy_at_1_bar_kJ_per_mol": {"298 K": 356, "500 K": 312, "700 K": 269}, "D3(BJ)_dispersion's_part_of_PBE0's_value_kJ_per_mol": 17.6}, "the_broken_bond_in_PBE0-D3(BJ)": {"ligand": "NMe2", "distances_Å": {"Si–N": 1.721}, "bond_order": 0.81, "relaxed_force_constant_N_per_m": 408, "ligand's_intrinsic_charge_e": -0.38, "ligand's_Bader_charge_e": -0.79, "electronic_energy_to_part_the_unrelaxed_fragments_kJ_per_mol": 413, "their_relaxation_afterwards_kJ_per_mol": {"the rest": -7, "the ligand": -1}}, "ceilings_on_the_rate": {"method": "A rough ceiling, as no path was searched: the equilibrium constant, times the rate at which the two products would rejoin if every collision of hard spheres 5 Å across did so, and at most kT/h. A barrier to rejoining, a change of spin or the need to line up makes the real rate lower, perhaps by powers of ten. It's the forward rate alone, in the high-pressure limit, so a small molecule at a reactor's pressure can be far slower, and a surface far faster. The rates aren't checked against measurements, and an error of 10 kJ/mol changes one 8-fold at 300 °C. The methods share their entropies, whose error can be tenfold too, and isn't in the spread.", "200 °C": {"log10_of_the_rate_per_s": {"ωB97M-V": -25.2, "PBE0-D3(BJ)": -21.9, "r²SCAN-D4": -20.2, "ωB97M(2)": -25.4, "CCSD(T)": -25.1}, "spread_across_methods_in_powers_of_ten": 5.2, "in_ωB97M-V": {"set_by": "the products' parting", "ΔH_kJ_per_mol": 420, "log10_of_the_prefactor_of_exp(−ΔH/RT)_per_s": 21.1}}, "300 °C": {"log10_of_the_rate_per_s": {"ωB97M-V": -17.2, "PBE0-D3(BJ)": -14.4, "r²SCAN-D4": -13.1, "ωB97M(2)": -17.3, "CCSD(T)": -17.1}, "spread_across_methods_in_powers_of_ten": 4.3, "in_ωB97M-V": {"set_by": "the products' parting", "ΔH_kJ_per_mol": 419, "log10_of_the_prefactor_of_exp(−ΔH/RT)_per_s": 21.0}}, "400 °C": {"log10_of_the_rate_per_s": {"ωB97M-V": -11.6, "PBE0-D3(BJ)": -9.2, "r²SCAN-D4": -8.0, "ωB97M(2)": -11.7, "CCSD(T)": -11.4}, "spread_across_methods_in_powers_of_ten": 3.6, "in_ωB97M-V": {"set_by": "the products' parting", "ΔH_kJ_per_mol": 418, "log10_of_the_prefactor_of_exp(−ΔH/RT)_per_s": 20.9}}}, "species": [{"species": "Si(NH2)2(NMe2)2", "name": "diaminobis(dimethylamino)silane", "formula": "C4H16N4Si", "spin": "singlet", "starts_relaxed": {"by the learned potential": 32, "by DFT, until clearly higher": 3}, "in_PBE0-D3(BJ)": {"bonds_to_the_centre": [{"ligand": "NH2", "count": 2, "distances_Å": {"Si–N": 1.723}, "bond_order": 0.84, "relaxed_force_constant_N_per_m": 377, "ligand's_intrinsic_charge_e": -0.38}, {"ligand": "NMe2", "count": 2, "distances_Å": {"Si–N": 1.721}, "bond_order": 0.81, "relaxed_force_constant_N_per_m": 408, "ligand's_intrinsic_charge_e": -0.38}], "angles_degrees": {"N–Si–N": [103, 105, 121]}, "centre's_charge_e": {"intrinsic": 1.51, "Bader": 3.15}, "dipole_moment_D": 0.09, "highest_filled_level_eV": -6.0, "orbital_gap_eV": 5.7, "zero_point_energy_kJ_per_mol": 576.5, "entropy_at_298_K_J_per_mol_K": 463, "strongest_harmonic_infrared_bands_[cm⁻¹,km/mol]": [[468, 191], [896, 255], [1027, 245], [2975, 430], [3013, 224]], "atoms_Å": "Si 0.000 0.000 0.000; N -0.525 -0.062 1.640; H -1.481 -0.325 1.813; H 0.080 -0.457 2.341; N -1.293 0.834 -0.774; H -1.655 1.657 -0.320; H -1.275 0.965 -1.772; C 1.971 1.646 1.082; N 1.572 0.696 0.073; C 2.420 0.751 -1.092; H 1.995 2.673 0.688; H 1.281 1.627 1.923; H 2.979 1.421 1.455; H 3.457 0.496 -0.838; H 2.076 0.050 -1.852; H 2.434 1.756 -1.538; C -0.894 -2.103 -1.594; N 0.193 -1.446 -0.914; C 1.305 -2.333 -0.681; H -1.238 -2.994 -1.048; H -1.743 -1.431 -1.703; H -0.586 -2.437 -2.594; H 1.725 -2.697 -1.628; H 2.098 -1.822 -0.135; H 1.006 -3.217 -0.099"}}, {"species": "Si(NH2)2(NMe2)", "name": "diamido(dimethylamido)silicon", "formula": "C2H10N3Si", "spin": "doublet", "⟨S²⟩_in_ωB97M-V": 0.752, "starts_relaxed": {"by the learned potential": 32, "by DFT, until clearly higher": 2}, "in_PBE0-D3(BJ)": {"bonds_to_the_centre": [{"ligand": "NH2", "count": 2, "distances_Å": {"Si–N": 1.726}, "bond_order": 0.93, "relaxed_force_constant_N_per_m": 329, "ligand's_intrinsic_charge_e": -0.36}, {"ligand": "NMe2", "count": 1, "distances_Å": {"Si–N": 1.727}, "bond_order": 0.9, "relaxed_force_constant_N_per_m": 375, "ligand's_intrinsic_charge_e": -0.34}], "angles_degrees": {"N–Si–N": [107, 109]}, "centre's_charge_e": {"intrinsic": 1.06, "Bader": 2.31}, "centre's_intrinsic_spin_population": 0.68, "dipole_moment_D": 0.48, "highest_filled_level_eV": -4.57, "orbital_gap_eV": 3.3, "zero_point_energy_kJ_per_mol": 353.9, "entropy_at_298_K_J_per_mol_K": 399, "strongest_harmonic_infrared_bands_[cm⁻¹,km/mol]": [[413, 116], [876, 111], [1022, 145], [1567, 118], [2985, 210]], "atoms_Å": "Si 0.000 0.000 0.000; N -0.369 0.922 -1.412; H -0.384 1.927 -1.375; H -1.050 0.569 -2.066; N 1.667 -0.450 -0.046; H 2.224 -0.056 -0.789; H 2.196 -0.512 0.808; C -0.474 -2.751 0.212; N -0.971 -1.427 -0.064; C -2.405 -1.322 0.049; H -0.908 -3.474 -0.490; H 0.609 -2.774 0.098; H -0.729 -3.086 1.227; H -2.902 -1.959 -0.693; H -2.730 -0.293 -0.119; H -2.765 -1.628 1.041"}}, {"species": "NMe2", "name": "dimethylaminyl radical", "formula": "C2H6N", "smiles": "C[N]C", "spin": "doublet", "⟨S²⟩_in_ωB97M-V": 0.754}], "run_times": ["search over shapes, conformers and spins, with the learned potential OrbMol-v2, 3 runs (9 to 25 atoms): 11 to 101 s each on 4 vCPUs (AMD EPYC).", "PBE0-D3(BJ) relaxations and vibrations, in the DFT code, 2 runs (16 to 25 atoms): 94 to 289 s each on 8 vCPUs (AMD EPYC).", "single points in four functionals, with PBE0's charges and bond orders, in the DFT code, 2 runs (16 to 25 atoms): 52 to 176 s each on 8 vCPUs (AMD EPYC).", "PBE0-D3(BJ) relaxations and vibrations, in the DFT code (9 atoms): 16 s on 4 vCPUs (AMD EPYC).", "single points in four functionals, with PBE0's charges and bond orders, in the DFT code (9 atoms): 31 s on 4 vCPUs (AMD EPYC).", "CCSD(T) in a triple-zeta basis, and MP2 in a quadruple-zeta one, in the DFT code (25 atoms): 531 s on 32 vCPUs (AMD EPYC).", "CCSD(T) in a triple-zeta basis, and MP2 in a quadruple-zeta one, in the DFT code (16 atoms): 455 s on 16 vCPUs (AMD EPYC).", "CCSD(T) in a triple-zeta basis, and MP2 in a quadruple-zeta one, in the DFT code (9 atoms): 28 s on 8 vCPUs (AMD EPYC).", "PBE0-D3(BJ) single points of the two unrelaxed fragments, in the DFT code (16 atoms): 13 s on 8 vCPUs (AMD EPYC)."]}